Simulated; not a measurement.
{"formula": "Zn3TeS2", "space_group": "Cc", "property": "point defect", "of": {"defect": "Li on Zn's site", "site": ["Zn", "4a", 0.0364, 0.2355, 0.5024]}, "method": {"name": "HSE06 supercell at one k-point, with the atoms held where r²SCAN left them after a search in PBEsol, and corrected for its size", "program": "VASP 6.6.1, with our DFT code for the band gap and the permittivities, and pydefect 0.10.1 for the correction", "known_error": "Only two deep acceptors' levels were checked, which were 0.06 and 0.13 eV deeper than measured; it binds localised holes less deeply than our study in r²SCAN, by up to 2 eV in the widest gaps."}, "notes": ["Only the nearest neighbours are listed, so longer bonds may be left out.", "The remaining notes are on the crystal's structure and ground state.", "The gap in r²SCAN is typically 20 to 30% too narrow, by our tests."], "caution": "Some of these results are doubtful; see the notes after them.", "structure": {"cell": {"a": 6.892, "b": 11.947, "c": 6.883, "beta": 109.35}, "sites": [["Zn", "4a", 0, 0.0813, 0], ["Zn", "4a", 0.0364, 0.2355, 0.5024], ["Zn", "4a", 0.0448, 0.3992, 0.0326], ["Te", "4a", 0.4021, 0.0859, 0.1348], ["S", "4a", 0.4005, 0.2568, 0.6369], ["S", "4a", 0.4021, 0.4171, 0.1359]], "relaxed_in": "r²SCAN", "starting_structure": "a calculated one from the Alexandria database"}, "values": {"host_band_gap_eV": 2.58, "stable_charges": [0, -1], "further_charges_may_be_stable": true, "transition_levels": [{"charges": "0/-1", "above_valence_band_eV": null, "below_conduction_band_eV": null}]}, "ground_state": {"method": "r²SCAN", "program": "our DFT code", "energy_above_hull_meV_per_atom": 42, "magnetic_order": "none"}, "notes_on_the_results": {"notes": ["Charges from +1 to −1 were calculated, in a supercell of 48 atoms whose images lie 10.5 Å apart. There, at one mean-value k-point, away from Γ, VASP relaxed eleven defect structures with PBEsol, and then, with r²SCAN, the best at each charge that the defect held. A relaxation stops, often at its first step in the second functional, once it is predicted to gain under 4 meV more in the first or 8 meV in the second, and that gain is counted. One that runs out of steps may have up to 50 meV left. The size correction (after Kumagai and Oba) uses a static permittivity of 9.6 to 9.7 by axis. Of three sites it is on the one that is lowest at a charge of −1, by 0.08 and 0.24 eV in PBEsol. Its other charges were started only there, and on another site its levels may differ.", "VASP then ran HSE06 on two of the defect's structures and on the perfect cell, with the atoms held. Those are the states that were stable in r²SCAN or might become so, and the hybrid hasn't tested any other charge. The valence-band top is the perfect cell's highest level, moved by r²SCAN's step from its k-point to the true top, and the gap of 2.6 eV is HSE06's by our DFT code. These values leave out spin–orbit coupling, which narrows the ground state's gap by 0.10 eV.", "As the Fermi level rises through the gap, the defect's charge goes from 0 to −1. (0/−1) isn't settled: at a charge of 0, the study in r²SCAN, with self-interaction taken out, traps its hole, and the hybrid binds it less than that study does, and by under 0.6 eV if at all, on a structure from that study. It isn't known whether the defect can turn positive.", "Counting from the valence-band top, the study from r²SCAN's energies, in the same gap, has (0/−1) at 0.46 eV. That study's energy at a charge of 0 isn't plain r²SCAN's, whose self-interaction tends to spread a carrier. The trapped hole's energy is taken from its orbital, as calculated in the same structure without that carrier.", "At a charge of −1, it has 3 S at 2.40 to 2.43 Å and 1 Te at 2.69 Å, where Zn had 3 S at 2.37 Å and 1 Te at 2.61 Å.", "With self-interaction taken out, the study in r²SCAN traps a hole 0.46 eV from the valence-band top, at a charge of 0. Methods can differ by half an eV or more on such a carrier, even on one structure.", "These further numbers aren't settled. A state at a charge of 0 isn't counted, since a carrier is bound less than in r²SCAN with its self-interaction taken out. If it is counted, then by HSE06's own states, at 0 and −1, (0/−1) lies 0.25 eV above the valence-band top.", "No starting structure put a second hole into the first one's distortion, so a state with two may lie lower than any here, which would deepen its level or add one.", "HSE06 often makes so wide a gap too narrow, by a few tenths of an eV or, in the widest, by over 2 eV, so levels may lie further from one edge or both than is given, and one just inside the true gap may be missed."]}, "run_times": {"this_property": ["Our DFT code, r²SCAN single point (12 atoms, 36 k-points): 11 s on 4 vCPUs (Intel Xeon 6975P-C).", "Our DFT code, HSE06 single point (12 atoms, 36 k-points): 83 s on 16 vCPUs (Intel Xeon).", "Our DFT code, r²SCAN single point with band energies (12 atoms, 80 k-points, bands at 4 k-points): 13 s on 4 vCPUs (Intel Xeon 6975P-C).", "Our DFT code, r²SCAN DFPT Γ-point phonons, permittivity and Born charges with their ground state (12 atoms, 4×4×4 k-mesh, further k-points of its own for the field's response): 1.8 min on 16 vCPUs (AMD EPYC).", "pydefect, finite-size charge corrections, 14 runs: 2 to 3 s each on 4 vCPUs, summing to 30 s.", "Its runs, timed or not, include those on the perfect crystal, and the semilocal search for the defect's structures."]}}